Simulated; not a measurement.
{"formula": "RbB5O6(OH)4·2H2O", "space_group": "Aea2", "property": "relaxed structure and formation energy", "method": {"name": "r²SCAN+rVV10", "program": "dft", "known_error": "On layered crystals in our tests, it missed measured formation enthalpies by 0.08 eV per atom and volumes by 1.9% on average. Its competing phases and elements may have used any of our builds. Put on one zero, their energies agreed within 0.13 meV per atom in nine of ten, but about one magnetic run in fifty ended in another state."}, "notes": ["The hull is built from a list of measured and predicted phases of these elements, in the same method. Most of those were relaxed by a learned potential and then loosely by DFT, which in a few left the potential's cell as it was.", "The formation energy leaves out zero-point energy, which matters with so much hydrogen.", "A label such as H1 counts that element's sites, in the structure's order.", "The formation energy is relative to bcc Rb, H₂ molecules, α-rhombohedral B and O₂ molecules.", "The gap in r²SCAN+rVV10 is typically 20 to 30% too narrow, by our tests."], "values": {"formation_energy_eV_per_atom": -1.912, "energy_above_hull_meV_per_atom": 6, "cohesive_energy_eV_per_atom": 5.19, "band_gap_eV": 6.19, "gap_is_direct": true, "least_direct_gap_eV": 6.19, "density_g_per_cm3": 2.03, "volume_Å3_per_atom": 10.68, "magnetic_order": "none", "dimensions_of_bonding": 2, "is_polar": true, "nearest_neighbours_Å": {"H–O": 0.98, "B–O": 1.36, "Rb–O": 2.88}, "neighbours": {"Rb": "8 O at 2.88 to 3.08 Å", "H1 and H2": "1 O at 0.98 Å, facing 1 O at 1.80 to 1.86 Å (O–H···O 173 to 175°)", "H3 and H4": "1 O at 0.98 to 1.00 Å, facing 1 O at 1.64 to 1.68 Å (O–H···O 156 to 177°)", "B1": "4 O at 1.47 Å", "B2 and B3": "3 O at 1.36 to 1.38 Å", "O1": "2 H at 0.98 Å (107° apart) and 1 Rb at 3.00 Å", "O2 and O6": "2 B at 1.36 to 1.47 Å (119 to 123° apart) and 1 Rb at 2.88 to 3.08 Å", "O3": "2 B at 1.36 and 1.47 Å (123° apart)", "O4": "1 H at 0.98 Å, 1 B at 1.36 Å and 1 Rb at 2.92 Å", "O5": "1 H at 1.00 Å and 1 B at 1.36 Å"}, "shortest_distances_of_other_pairs_Å": {"Rb–B": 3.4}, "lowest_mixture_of_other_formulas": [{"formula": "RbB5O7(OH)2·H2O", "space_group": "P2_1/c", "share_of_atoms": 0.769, "formation_energy_eV_per_atom": -2.174, "structure_is_by_analogy": true}, {"formula": "H2O", "space_group": "R-3", "share_of_atoms": 0.231, "formation_energy_eV_per_atom": -1.067, "structure_is_from": "the Materials Project"}], "energy_above_that_mixture_meV_per_atom": 6}, "structure": {"cell": {"a": 11.217, "b": 10.896, "c": 9.091}, "sites": [["Rb", "4a", 0, 0, -0.0015], ["H", "8b", -0.0052, 0.2405, 0.2633], ["H", "8b", 0.016, 0.1454, 0.6573], ["H", "8b", 0.1689, 0.3282, 0.2289], ["H", "8b", 0.2566, 0.1843, 0.1458], ["B", "4a", 0, 0, 0.4051], ["B", "8b", 0.1866, 0.4048, 0.8112], ["B", "8b", 0.2014, 0.0543, 0.5013], ["O", "8b", 0.0233, 0.3241, 0.2464], ["O", "8b", 0.0657, 0.4134, 0.8104], ["O", "8b", 0.0813, 0.0707, 0.5002], ["O", "8b", 0.223, 0.1139, 0.0933], ["O", "8b", 0.2425, 0.3262, 0.7174], ["O", "8b", 0.2445, 0.4727, 0.4062]], "relaxed_in": "r²SCAN+rVV10", "before_relaxation": {"source": "a measured one from the Crystallography Open Database", "space_group": "Aea2", "cell": {"a": 11.302, "b": 10.962, "c": 9.335}, "sites": [["Rb", "4a", 0, 0, 0], ["H", "8b", 0.0088, 0.2408, 0.2488], ["H", "8b", 0.0096, 0.1405, 0.6812], ["H", "8b", 0.2009, 0.3313, 0.2308], ["H", "8b", 0.2471, 0.1678, 0.1108], ["B", "4a", 0, 0, 0.4051], ["B", "8b", 0.185, 0.4059, 0.8153], ["B", "8b", 0.1994, 0.058, 0.494], ["O", "8b", 0.023, 0.3268, 0.2488], ["O", "8b", 0.0659, 0.4148, 0.8126], ["O", "8b", 0.0806, 0.0707, 0.4973], ["O", "8b", 0.2249, 0.1205, 0.0775], ["O", "8b", 0.2389, 0.3252, 0.726], ["O", "8b", 0.247, 0.475, 0.4047]]}}, "measured": ["Measured at an unlisted temperature: a = 11.302 Å, b = 10.962 Å and c = 9.335 Å (Behm, Acta Crystallographica C 40, 217, 1984; COD 2020381). The relaxed volume is 3.9% smaller. In the measured cell, the relaxed fractional coordinates put every atom but H within 0.16 Å of its measured place, and every H within 0.38 Å. A measured place of H is often rough, above all where it was found with X-rays, which hardly see H and put it too near the atom that it is bonded to."], "notes_on_the_results": {"notes": ["DFT reaches this structure both by itself and after a learned potential has taken the relaxation's first steps. No distortion of lower symmetry was looked for, except any that an order of spins or orbitals brings, so the crystal may be unstable against one.", "Through its 4 O, B1 shares corners with 4 B (B–O–B 123°). Through their 3 O, B2 and B3 each share corners with 2 B (B–O–B 119 to 123°). That count leaves out Rb.", "The strongest bonds, judged by their lengths, form layers, and the shortest contact between those is H–O at 1.68 Å. Between atoms other than H it is O–O at 2.60 Å.", "Another structure of this formula, one from the Materials Project in space group Aea2 too but with its atoms arranged differently, lies 738 meV per atom above the crystal.", "No moments survive from a start with parallel spins.", "The band gap is direct, at Γ."]}, "run_times": {"relaxation_and_ground_state": ["The learned potential PET-MAD, first guess at the structure, which DFT may not use (52 atoms): 28 s on 4 vCPUs (AMD EPYC).", "r²SCAN+rVV10 single point, 2 runs (52 atoms, 18 k-points, spin-polarised): 20 to 22 s each on 16 vCPUs (AMD EPYC).", "r²SCAN+rVV10 relaxation, 3 runs (52 atoms): from 27 s (16 k-points, 8 steps) to 39 s (18 k-points, 9 steps) on 16 vCPUs (AMD EPYC), summing to 95 s.", "r²SCAN+rVV10 single point with band energies, 2 runs (52 atoms, 18 k-points): 9 s (bands at 4 k-points) and 25 s (bands at 40 k-points) on 16 vCPUs (AMD EPYC).", "Together these used 47 vCPU-minutes."]}}